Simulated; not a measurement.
{"step": "Ge–Ge + HF → Ge–F + H–Ge", "site": "a vacancy of O", "place": "2.1 Å into the amorphous GeO₂ from interface 1, Ge(001) under GeO₂", "stack": "GeO₂ on Ge(001)", "series": ["the reactions of one O vacancy (at O141, a vacancy of O) in a stack of GeO₂ on Ge(001), by the reagent", "the step Ge–Ge + HF → Ge–F + H–Ge, at the O vacancy of amorphous GeO₂ in a stack of GeO₂ on Ge(001), by its depth at interface 1, Ge(001) under GeO₂"], "model": "The clean cell has 193 atoms and is 11.4 × 11.4 Å in the plane. It repeats 18 Å of Ge and 11 Å of amorphous GeO₂, with no vacuum. In the plane the Ge has r²SCAN's lattice constant (a = 5.677 Å). The film is one small, fully bonded network of about 3.6 g/cm³, which stands in for the glass. The channel's atoms with one, two and three bonds to O number 4, 4 and 0 at interface 1, and 1, 4 and 3 at interface 2. The cell is one of 48 networks that were annealed by switching bonds under a model of springs, with six H atoms on chosen sorts of site. The learned potential PET-MAD relaxed the lowest, and r²SCAN chose among eight for a low energy, a clean gap, a small field in the channel and a usual density. The cell was aged until 47 anneals and pushes with PET-MAD proposed nothing that r²SCAN put 0.01 eV lower. r²SCAN then relaxed its atoms and its period. A real interface has many local structures, and this is only one.", "method": "Plane-wave PAW DFT in our DFT code, with waves that fade out about a cutoff of 510 eV and end at 561, the one k-point (¼, ¼, ¼) and 0.01 eV of Gaussian smearing. A model of springs sketched routes for this step, with its possible partners and the sides from which they meet. PET-MAD and another learned potential followed those, and proposed 6 routes. The meta-GGA r²SCAN took a single point at each one's top, and relaxed the ends of the lowest 5, with all atoms free in a fixed lattice. It ran a climbing-image nudged elastic band of five inner images on 3 of them, and the one with about the lowest top is given, with a preference for the named bonds and for low ends. The screened hybrid HSE06 then relaxed that route's ends and band again. The values in the double range-separated hybrid HISS are single points on HSE06's structures. The values in r²SCAN+rVV10 and the GGA RPBE are single points on r²SCAN's structures. The periodic images of each stage's fitted dipole are removed by this study's own model of layered dielectrics. Every functional's start, top and end were solved with a search for lower electronic states. This is one step at one site of one model, and another mechanism can be lower. The energies have no vibrations, tunnelling or temperature.", "known_errors": "Against 10 measured activation energies of H₂'s reaction with dangling bonds and of the H's loss, with zero-point terms, HSE06 was 0.35 eV off on average (16% of their size). That missed our marks, but beat predicting no change between like cases. The others' mean misses were: HISS 0.36 eV (17%), r²SCAN 0.39 eV (18%). At the Si and Ge of a channel, its barriers counted from H₂ in the gas were on average 0.33 eV too low (21%), and its energies to free an H atom 0.48 eV too high (18%). Some of the measured barriers count from H₂ dissolved in the oxide, which could move that first error by 0.1 eV (6%) either way. Those are all in Si, SiGe, SiC or SiO₂, and no other material's, passivant's or step's energy was checked. In 162 cases drawn at random, a wider search from another seed found a top over 0.1 eV lower in r²SCAN for 11, by up to 1.05 eV (65% of its barrier). In 124 cases, VASP's r²SCAN barrier on the same structures differed by 0.01 eV on average (0.9%). A site alone was relaxed once from the clean stack's structure, with no search for lower forms. ", "notes": ["In r²SCAN another route's start, with the reactants placed otherwise, lies 0.10 eV under this one's, so the barrier from there is that much higher."], "conventions": "The reaction energy is the end's less the start's. Each is this route's own local minimum, with the reactants or the products side by side, and their lowest form can lie well under it. Atoms keep their numbers in the clean stack, but for added ones and the site's own H, which follow those, and z runs across the layers. Each near atom is given in one periodic image, so a bond may cross the cell's edge. An IAO charge is an atom's charge in our DFT code's intrinsic atomic orbitals.", "bonds_in_HSE06": {"broken": ["Ge126–Ge131", "F194–H195"], "formed": ["Ge126–H195", "Ge131–F194"]}, "barrier_eV": {"HSE06": 2.17, "HISS": 2.35, "r²SCAN": 2.01, "r²SCAN+rVV10": 2.0, "RPBE": 1.9}, "reverse_barrier_eV": {"HSE06": 1.6, "HISS": 1.77, "r²SCAN": 1.59, "r²SCAN+rVV10": 1.59, "RPBE": 1.49}, "reaction_energy_eV": {"HSE06": 0.57, "HISS": 0.58, "r²SCAN": 0.42, "r²SCAN+rVV10": 0.41, "RPBE": 0.41}, "eV over the neutral site alone and HF in the gas": {"start": {"HSE06": -0.04, "HISS": -0.07, "r²SCAN": -0.25, "r²SCAN+rVV10": -0.42, "RPBE": 0.35}, "top": {"HSE06": 2.13, "HISS": 2.28, "r²SCAN": 1.76, "r²SCAN+rVV10": 1.58, "RPBE": 2.25}, "end": {"HSE06": 0.53, "HISS": 0.51, "r²SCAN": 0.17, "r²SCAN+rVV10": -0.01, "RPBE": 0.76}}, "agreement_of_the_functionals": {"spread_of_the_barrier": "0.45 eV, or 21% of HSE06's barrier", "all_give_the_reaction_energy_one_sign": true}, "paths": {"HSE06": {"distance_along_it_angstrom": [0.0, 1.47, 3.0, 4.51, 5.98, 7.77, 9.49], "uncorrected_energy_eV": [0.0, 0.06, 0.94, 2.17, 1.14, 0.76, 0.57], "lengths_angstrom": {"Ge126–Ge131": [2.42, 2.43, 2.46, 2.93, 3.58, 3.41, 3.38], "Ge126–H195": [4.26, 3.76, 2.74, 1.77, 1.49, 1.51, 1.51], "Ge131–F194": [3.78, 2.81, 2.5, 2.02, 1.73, 1.73, 1.74], "F194–H195": [0.97, 0.98, 0.92, 1.17, 1.76, 2.08, 2.26]}}, "r²SCAN": {"distance_along_it_angstrom": [0.0, 1.68, 3.12, 4.7, 6.15, 7.91, 9.81], "uncorrected_energy_eV": [0.0, 0.06, 0.91, 2.01, 1.01, 0.67, 0.42], "lengths_angstrom": {"Ge126–Ge131": [2.43, 2.43, 2.46, 2.93, 3.6, 3.45, 3.39], "Ge126–H195": [4.26, 3.71, 2.74, 1.78, 1.49, 1.51, 1.51], "Ge131–F194": [3.78, 2.67, 2.57, 2.04, 1.74, 1.73, 1.75], "F194–H195": [0.98, 1.0, 0.93, 1.18, 1.78, 2.06, 2.28]}}}, "hydrogen's_vibrations_in_r²SCAN": {"moving_atoms_with_all_others_held": ["H195"], "harmonic_modes_per_cm": {"start": [859, 930, 2770], "top": ["634i", 791, 1290], "end": [651, 929, 2216]}, "zero_point_energy_to_add_eV": {"barrier": {"H": -0.154, "D": -0.109}, "reverse_barrier": {"H": -0.106, "D": -0.075}, "reaction_energy": {"H": -0.047, "D": -0.034}}}, "rates": {"about": "Estimates as (kT/h) exp(−barrier/kT), with any zero-point term above, and with no entropy or tunnelling. They are for atoms that already lie as at that end, so the supply of a reactant isn't in them. A barrier under 0.15 eV has none, nor has a path with no top between its ends, or an end that is held or that lies over a dip. The isotope ratio is from the harmonic partition functions of the modes above. An error of 0.1 eV is a factor of 18 at 125 °C, and of 6 at 400 °C.", "forward at 125 °C": {"log10_per_second": {"HSE06": -12.6, "HISS": -14.9, "r²SCAN": -10.6, "r²SCAN+rVV10": -10.4, "RPBE": -9.2}, "spread_in_decades": 5.7, "rate_over_that_with_D_for_every_moving_H": 3.8}, "forward at 400 °C": {"log10_per_second": {"HSE06": -1.9, "HISS": -3.3, "r²SCAN": -0.7, "r²SCAN+rVV10": -0.7, "RPBE": 0.1}, "spread_in_decades": 3.4, "rate_over_that_with_D_for_every_moving_H": 2.3}, "reverse at 125 °C": {"log10_per_second": {"HSE06": -6.0, "HISS": -8.1, "r²SCAN": -5.9, "r²SCAN+rVV10": -5.9, "RPBE": -4.6}, "spread_in_decades": 3.5, "rate_over_that_with_D_for_every_moving_H": 2.6}, "reverse at 400 °C": {"log10_per_second": {"HSE06": 2.0, "HISS": 0.7, "r²SCAN": 2.0, "r²SCAN+rVV10": 2.0, "RPBE": 2.8}, "spread_in_decades": 2.1, "rate_over_that_with_D_for_every_moving_H": 1.9}}, "electrons_in_HSE06": {"gap of Ge, eV": 0.67, "start": {"iao_charges": {"F194": -0.52, "H195": 0.44, "Ge126": 1.22, "Ge131": 1.25}}, "top": {"iao_charges": {"F194": -0.49, "H195": 0.18, "Ge126": 1.16, "Ge131": 1.55}}, "end": {"iao_charges": {"F194": -0.53, "H195": -0.09, "Ge126": 1.38, "Ge131": 1.7}}}, "ends_in_HSE06": {"start": [{"atom": "F194", "bonds_angstrom": {"H195": 0.972}}, {"atom": "H195", "bonds_angstrom": {"F194": 0.972}}, {"atom": "Ge126", "bonds_angstrom": {"O147": 1.764, "O145": 1.767, "O156": 1.793, "Ge131": 2.421}, "bond_angles_degrees": [93.5, 105.7, 107.7, 110.7, 113.4, 122.5]}, {"atom": "Ge131", "bonds_angstrom": {"O188": 1.73, "O192": 1.749, "O146": 1.779, "Ge126": 2.421}, "bond_angles_degrees": [93.8, 105.2, 108.6, 112.9, 115.6, 120.2]}], "end": [{"atom": "F194", "bonds_angstrom": {"Ge131": 1.742}}, {"atom": "H195", "bonds_angstrom": {"Ge126": 1.507}}, {"atom": "Ge126", "bonds_angstrom": {"H195": 1.507, "O147": 1.752, "O156": 1.787, "O145": 1.805}, "bond_angles_degrees": [98.7, 104.2, 106.8, 112.2, 116.8, 118.3]}, {"atom": "Ge131", "bonds_angstrom": {"O188": 1.72, "O192": 1.732, "O146": 1.737, "F194": 1.742}, "bond_angles_degrees": [97.2, 100.0, 108.1, 113.2, 114.4, 122.6]}]}, "near_atoms_in_HSE06_angstrom": {"start": {"H195": [1.45, 1.7, -1.34], "F194": [1.01, 1.7, -2.2], "Ge126": [-0.6, -1.67, 0.24], "Ge131": [-1.51, 0.57, 0.37], "O145": [0.58, -2.15, -0.98], "O147": [-0.24, -2.29, 1.86], "O192": [-1.66, 1.41, -1.15], "O188": [-0.83, 1.72, 1.46], "O146": [-3.13, 0.01, 0.87], "Ge92": [1.49, -1.39, -2.36], "O172": [2.08, 0.46, 2.36], "O156": [-2.18, -2.4, -0.21], "O134": [2.39, 1.2, -0.27], "Ge118": [2.54, 1.81, 1.37], "Ge97": [3.26, -0.1, -1.22], "Ge89": [-1.85, 0.87, -2.84], "O135": [1.51, 3.2, 1.5], "Ge122": [-3.64, -1.46, 0.08], "Ge83": [0.11, -0.09, -3.96], "O158": [1.24, 4.02, -1.18], "Ge114": [-1.32, 2.4, 2.99], "H99": [-0.77, -4.08, -1.42], "Ge129": [-0.99, -3.14, 3.19], "O189": [0.01, 2.48, 4.11], "O152": [-2.52, 1.36, 3.64], "O166": [-2.36, -2.34, 3.98], "Ge90": [1.94, 4.57, -2.7], "Ge74": [1.57, 1.4, -5.35], "Ge82": [3.1, 2.8, -3.97], "O133": [-4.75, 3.47, 1.56]}, "top, those over 0.1 Å from the start": {"H195": [0.0, 0.0, 0.0], "F194": [0.22, 1.11, -0.29], "Ge126": [-0.5, -1.69, 0.22], "Ge131": [-1.71, 0.98, 0.3], "O145": [0.66, -2.31, -1.02], "O192": [-2.17, 1.5, -1.27], "O188": [-1.35, 2.21, 1.42], "O146": [-2.96, -0.07, 0.96], "O172": [2.14, 0.4, 2.24], "O156": [-2.08, -2.37, -0.28], "O134": [2.85, 1.35, -0.35], "Ge118": [2.65, 1.78, 1.31], "Ge97": [3.37, -0.09, -1.23], "Ge89": [-1.91, 0.89, -2.93], "O135": [1.52, 3.09, 1.45], "Ge122": [-3.54, -1.47, 0.05], "Ge83": [0.16, -0.06, -3.87], "O158": [1.11, 4.02, -1.21], "Ge114": [-1.57, 2.63, 3.1], "O189": [-0.13, 2.53, 4.09], "O152": [-2.74, 1.54, 3.73]}, "end, those over 0.1 Å from the start": {"H195": [0.33, -0.26, 0.06], "F194": [-1.16, 0.21, 1.7], "Ge126": [-0.27, -1.64, 0.2], "Ge131": [-2.12, 1.16, 0.6], "O145": [0.59, -2.46, -1.16], "O147": [-0.02, -2.3, 1.8], "O192": [-1.5, 1.24, -1.01], "O188": [-1.85, 2.68, 1.35], "O146": [-3.63, 0.31, 0.71], "Ge92": [1.54, -1.5, -2.37], "O156": [-2.0, -1.86, -0.18], "O134": [2.47, 1.16, -0.33], "Ge118": [2.49, 1.74, 1.3], "Ge89": [-1.83, 0.83, -2.73], "O135": [1.28, 2.99, 1.39], "Ge122": [-3.65, -1.32, 0.06], "O158": [1.05, 4.01, -1.21], "Ge114": [-1.74, 2.87, 3.12], "H99": [-0.96, -4.14, -1.29], "Ge129": [-0.94, -3.02, 3.11], "O189": [-0.27, 2.61, 4.01], "O152": [-2.88, 1.76, 3.75], "O166": [-2.27, -2.23, 4.0]}}, "other_routes_in_r²SCAN": ["Its top lies 0.00 eV over the given one's, and in it O134–H195 also breaks.", "Its top lies 0.03 eV over the given one's."], "run_times": ["r²SCAN relaxation in our DFT code (193 atoms): 119 s on 16 vCPUs (AMD EPYC).", "r²SCAN single point with a search for lower states in our DFT code, 5 runs (192 to 194 atoms): 159 to 416 s each on 16 vCPUs (AMD EPYC, AMD EPYC 9755, Intel Xeon).", "sketches of the reaction's routes from a model of springs, 2 runs: 4 to 5 s each on 2 vCPUs (AMD EPYC).", "searches for saddles and their ends with a learned potential, and not DFT, 2 runs (194 atoms): 33 to 68 s each on one shared H100.", "r²SCAN single point in our DFT code, 12 runs (194 atoms): 49 to 191 s each on 16 vCPUs (AMD EPYC, AMD EPYC 9755, Intel Xeon, Intel Xeon 6975P-C, Intel Xeon Platinum 8488C).", "r²SCAN relaxation of a reaction's end in our DFT code, 23 runs (192 to 194 atoms): 107 to 279 s each on 16 vCPUs (AMD EPYC, AMD EPYC 9755, Intel Xeon, Intel Xeon 6975P-C).", "search of the reaction's routes with the learned potential PET-MAD, 2 runs (194 atoms): 768 to 787 s each on 16 vCPUs (Intel Xeon).", "r²SCAN elastic band in our DFT code, 7 runs (194 atoms): 709 to 1,817 s each on 32 vCPUs (AMD EPYC, Intel Xeon).", "HSE06 relaxation in our DFT code (193 atoms): 317 s on 32 vCPUs (AMD EPYC).", "HSE06 single point with a search for lower states in our DFT code (193 atoms): 48 s on one H200.", "HSE06 relaxation of a reaction's end in our DFT code, 2 runs (194 atoms): 320 to 600 s each on 32 vCPUs (AMD EPYC, Intel Xeon).", "HSE06 elastic band in our DFT code (194 atoms): 5,644 s on 32 vCPUs (Intel Xeon).", "HSE06 single point with a search for lower states in our DFT code, 4 runs (192 to 194 atoms): 43 to 44 s each on one H100.", "HSE06 relaxation of a reaction's end in our DFT code (192 atoms): 20 s on one H100.", "HISS single point with a search for lower states in our DFT code, 4 runs (192 to 194 atoms): 57 to 58 s each on one H100.", "HISS single point with a search for lower states in our DFT code (193 atoms): 60 s on one H200.", "RPBE single point with a search for lower states in our DFT code, 5 runs (192 to 194 atoms): 117 to 232 s each on 16 vCPUs (AMD EPYC, Intel Xeon).", "r²SCAN+rVV10 single point with a search for lower states in our DFT code, 5 runs (192 to 194 atoms): 142 to 278 s each on 16 vCPUs (AMD EPYC).", "r²SCAN displacements of hydrogen in our DFT code, 3 runs (194 atoms): 229 to 535 s each on 16 vCPUs (AMD EPYC, Intel Xeon)."]}